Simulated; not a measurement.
{"formula": "CsAuSe", "space_group": "Cmcm", "property": "dielectric response", "method": {"name": "r²SCAN perturbation theory for the field, and r²SCAN+rVV10 finite displacements for the vibrations, at 0 K", "program": "dft", "known_error": "In our tests against measurements, in r²SCAN, electronic permittivities under 5, in transition metals' compounds, were typically 10% off (4 crystals), and static ones under 20 were 4% off (85, mostly measured at room temperature)."}, "notes": ["The indices and the reflectance, at normal incidence, hold well below the gap and above the vibrations, and the polarisability is by Clausius and Mossotti's relation. A single permittivity is a mean over directions, and the single index and the reflectance follow from the mean electronic permittivity. The principal indices are listed lowest first, and the birefringence is their spread.", "Tensors have x along a and y in the plane of a and b, and a Born tensor is that of the atom at its site's listed position, with a row for each direction of the field.", "The listed frequencies are harmonic, at Γ and transverse, with each degenerate set given once. Stability away from Γ wasn't calculated.", "The values leave out spin–orbit coupling.", "The remaining notes are on the crystal's structure and ground state.", "The gap in r²SCAN+rVV10 is typically 20 to 30% too narrow, by our tests.", "With spin–orbit coupling a gap in r²SCAN+rVV10 is usually too narrow, so it needn't be nearer the real one than the gap without."], "caution": "Some of these results are doubtful; see the notes after them.", "values": {"static_permittivity": 7.17, "electronic_permittivity": 4.5, "ionic_permittivity": 2.68, "refractive_index": 2.12, "principal_refractive_indices": [1.876, 2.107, 2.351], "birefringence": 0.475, "reflectance_below_the_gap": 0.129, "electronic_polarisability_Å3_per_formula_unit": 13.4, "static_permittivity_tensor": [[5.48, 0, 0], [0, 6.88, 0], [0, 0, 9.16]], "electronic_permittivity_tensor": [[3.52, 0, 0], [0, 4.44, 0], [0, 0, 5.53]], "born_charges_e": [{"site": "Cs", "mean": 1.33, "tensor": [[1.4, 0, 0], [0, 1.38, 0], [0, 0, 1.21]]}, {"site": "Au", "mean": 0.12, "tensor": [[-0.57, 0, 0], [0, 0.25, -0.73], [0, -1.2, 0.67]]}, {"site": "Se", "mean": -1.45, "tensor": [[-0.83, 0, 0], [0, -1.63, 0], [0, 0, -1.89]]}], "infrared_active_frequencies_cm-1": [47, 58, 63, 67, 71, 115, 225, 233], "permittivity_that_each_adds": [1.02, 0.47, 0.03, 0.58, 0.15, 0.18, 0.16, 0.09], "other_optical_frequencies_cm-1": [14, 47, 63, 64, 97, 194, 200], "highest_polar_longitudinal_frequency_cm-1": 240}, "structure": {"cell": {"a": 7.095, "b": 8.64, "c": 6.821}, "sites": [["Cs", "4c", 0, 0.3722, 0.25], ["Au", "4a", 0, 0, 0], ["Se", "4c", 0, 0.799, 0.25]], "relaxed_in": "r²SCAN+rVV10", "starting_structure": "a measured one from the Crystallography Open Database"}, "ground_state": {"method": "r²SCAN+rVV10", "program": "dft", "energy_above_hull_meV_per_atom": 0, "magnetic_order": "none"}, "notes_on_the_results": {"notes": ["Of the 2.68 that the ions add to the mean permittivity, 1.02 comes from the vibration at 47 cm⁻¹ (kinetic energy 60% Cs, 25% Au and 15% Se), 0.58 from that at 67 cm⁻¹ (41% Cs, 38% Au and 22% Se) and 0.47 from that at 58 cm⁻¹ (51% Cs and 47% Au). The polar vibrations' mean frequency, weighted by what each adds and taken over inverse squares, is 58 cm⁻¹.", "The lowest optical vibration's kinetic energy is 59% Cs and 41% Se, and the highest one's 58% Se and 42% Au.", "The lowest frequency is too near zero to tell whether the crystal would distort, since for such a vibration a real one under 20 cm⁻¹ can't be told from an imaginary one.", "The structure's symmetry forbids piezoelectricity.", "The remaining notes are on the crystal's structure and ground state.", "Learned potentials relaxed some other structures of this formula and put them higher, and DFT didn't calculate them, so one may still be lower."]}, "run_times": {"this_property": ["r²SCAN+rVV10 finite-difference Γ-point phonons with their ground state (6 atoms, 72 k-points): 30 s on 16 vCPUs (AMD EPYC).", "r²SCAN DFPT permittivity and Born charges with their ground state (6 atoms, 72 k-points, further k-points of its own for the field's response): 19 s on 16 vCPUs (AMD EPYC).", "Together these used 13 vCPU-minutes."]}}